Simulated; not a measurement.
{"formula": "Ni3TeO6", "space_group": "R3", "property": "sound speeds, the Debye temperature, and rough estimates of the thermal conductivity", "method": {"name": "Christoffel's equation for sound, starting from the crystal as relaxed in r²SCAN+rVV10", "program": "dft", "run_in": "r²SCAN+rVV10", "by_quantity": ["Debye temperature, longitudinal speed of sound, transverse speed of sound: r²SCAN+rVV10, from the elastic constants"], "in_general": "The elastic constants, from strained cells in the ground state's own method, give the speeds and the Debye temperature. Cahill's model gives the conductivity of a glass, and Slack's formula a rough one for the crystal, with no scattering calculated and the anharmonicity guessed from Poisson's ratio. In our test on 51 measured crystals, with r²SCAN's elastic constants, Slack's was typically off by a factor of 2.6, either way. The ground state's own program gives the stresses. Our own scripts fit the elastic constants to them, and apply the published formulas."}, "structure": {"cell": {"a": 5.088, "c": 13.703}, "sites": [["Ni", "3a", 0, 0, 0], ["Ni", "3a", 0, 0, 0.202], ["Ni", "3a", 0, 0, 0.4936], ["Te", "3a", 0, 0, 0.6944], ["O", "9b", 0.0307, 0.688, 0.7643], ["O", "9b", 0.0378, 0.369, 0.2686]], "relaxed_in": "r²SCAN+rVV10", "starting_structure": "a measured one from the Crystallography Open Database"}, "values": {"longitudinal_sound_speed_of_a_polycrystal_in_km/s": 6.9, "shear_sound_speed_of_a_polycrystal_in_km/s": 3.68, "Debye_mean_of_the_sound_speeds_in_km/s": 4.11, "highest_sound_speed_in_any_direction_in_km/s": 7.06, "lowest_sound_speed_in_any_direction_in_km/s": 3.61, "acoustic_impedance_of_a_polycrystal_in_MRayl": 44.7, "Debye_temperature_from_the_elastic_constants_in_K": 563, "least_lattice_thermal_conductivity_at_300_K_by_Cahill's_model_in_W/(m_K)": 1.34, "lattice_thermal_conductivity_at_300_K_by_Slack's_formula_in_W/(m_K)": 10.8}, "notes_on_the_results": {"notes": ["Sound, from the elastic constants by the DFT code's r²SCAN+rVV10: in a polycrystal 6.90 km/s lengthwise and 3.68 in shear, from a bulk modulus of 192 GPa, a shear modulus of 87.6 GPa and a density of 6.48 g/cm³. Its acoustic impedance is 44.7 MRayl.", "The three waves' speeds in km/s are 7.06, 3.73 and 3.66 along a; 6.54, 3.72 and 3.72 along c. Over all directions they range from 3.61 to 7.06.", "Debye temperature: 563 K, from a mean speed of 4.11 km/s, which is over the single crystal's directions and weights the slowest waves most.", "Cahill's model gives 1.34 W/(m K) at 300 K for the conductivity that its lattice would have as a glass, which is roughly the least that it could have.", "Slack's formula gives 11 W/(m K) at 300 K, for 10 atoms in the primitive cell and a Grüneisen parameter of 1.79, which is only guessed from Poisson's ratio, 0.30. No scattering of phonons was calculated."]}, "run_times": {"this_calculation": ["r²SCAN+rVV10 relaxation in a fixed cell for the elastic constants, 5 runs (20 atoms, 108 k-points, spin-polarised): from 30 s to 38 s (both of those: 4 steps) on 16 vCPUs, summing to 2.9 min."]}}